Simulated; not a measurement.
{"formula": "Tl4Pm3ErS8", "space_group": "R-3m", "property": "band gap", "method": {"name": "HSE06, without phonons or spin–orbit coupling, but for the values that name the coupling", "program": "our DFT code", "known_error": "In our tests on six semiconductors with 4f electrons in the core, HSE06's gap was narrower than the measured one, mostly an edge of absorption, by 0.35 eV on average and by up to 0.6."}, "notes": ["Whether the gap is direct is left open, since the calculated cell is nearly 4 copies of a smaller one, whose bands it folds together.", "Real 4f levels can lie within the gap, and absorb light below it.", "The remaining notes are on the crystal's structure and ground state.", "Pm and Er are calculated as trivalent, with their 4f electrons held in the core, so those moments and levels are left out. Their PAW files are pslibrary's, regenerated with an added f projector that was set by agreement with VASP.", "The ground state's values with spin–orbit coupling are our DFT code's without it, plus the changes that VASP finds in r²SCAN, since our DFT code can't add it with our PAW files that hold 4f electrons in the core."], "structure": {"cell": {"a": 8.14, "c": 22.332}, "sites": [["Tl", "3a", 0, 0, 0], ["Tl", "9e", 0.5, 0, 0], ["Pm", "9d", 0.5, 0, 0.5], ["Er", "3b", 0, 0, 0.5], ["S", "6c", 0, 0, 0.2357], ["S", "18h", 0.1622, 0.8378, 0.5676]], "relaxed_in": "r²SCAN+rVV10", "starting_structure": "a calculated one from the Alexandria database"}, "values": {"band_gap_eV": 2.08, "gap_type": null, "least_direct_gap_eV": null, "band_gap_with_spin_orbit_eV": 2.07}, "ground_state": {"method": "r²SCAN+rVV10", "program": "our DFT code", "energy_above_hull_meV_per_atom": 4, "band_gap_eV": 1.67, "band_gap_with_spin_orbit_eV": 1.65, "magnetic_order_without_4f_moments": "none"}, "notes_on_the_results": {"notes": ["The gap with spin–orbit coupling is HSE06's, less the 0.01 eV that the coupling takes from the gap in VASP's r²SCAN on this structure. That is only an estimate. The coupling can't be added in our DFT code, since our PAW files with 4f electrons in the core are only scalar-relativistic."]}, "run_times": {"this_property": ["Our DFT code, HSE06 single point with band energies (16 atoms, 25 k-points, bands at 3 k-points): 2.2 min on 16 vCPUs (Intel Xeon)."]}}